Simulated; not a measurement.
{"formula": "Cs2Y2PaSe6", "space_group": "C2/m", "property": "lattice thermal conductivity", "of": {"temperature_K": 300}, "method": {"name": "the phonons' Boltzmann equation with three-phonon, four-phonon and isotope scattering but none by spins, and wave-like tunnelling between branches, on forces from r²SCAN+rVV10", "program": "The DFT code, phono3py 4.13 and FourPhonon 1.3, with our own scripts for the force constants", "known_error": "In our test of r²SCAN near 300 K on 44 crystals that are bonded in three dimensions, it lay typically 13% above single crystals' measured values and 50% above polycrystals', and one in ten was off by a factor of 2. None of those was a metal or a magnet, or held hydrogen."}, "notes": ["The crystal is taken as perfectly ordered, and any mixing of its elements on one kind of site, as in a solid solution, would usually lower the conductivity, and greatly if their masses differ widely.", "The conductivity is a mean over directions, for the perfect lattice as it is at 0 K, whether or not that survives to this temperature.", "The force constants were fitted to the forces in 128 randomly displaced supercells, with Born charges found by perturbation theory with PBEsol+U, on the crystal as relaxed in that, with a U of 4 eV on Pa.", "The forces are those of the ferromagnetic state that was calculated, at 0 K. Heat that the spins carry is left out, and so is their scattering of phonons. That scattering would lower the lattice's part, above all where the spins are disordered. In our test at 300 K, MnF₂, MnO and MnTe, and NiO and Fe₂O₃ with a U, came out at 0.7 to 1.4 times their measured conductivities, but Cr₂O₃ at 3.4 times.", "The strongest bonds set the cubic forces' share, which says little of a loosely held atom.", "The carriers' medians are weighted by the heat that each mode carries, and that of the free path needn't be the product of the other two. These medians follow whichever modes still carry the heat, so more scattering can raise them.", "Branches are counted from the lowest at each wavevector.", "The phonons' mesh has 810 wavevectors, and a listed mode's share of the heat is that of all its equivalent wavevectors together. The modes nearest Γ also stand for the longer waves that the mesh misses, so their shares, and those of the lowest frequencies, depend on the mesh.", "Tunnelling between branches is in the conductivity, and is left out of the shares of the heat and of the medians.", "An element's sites are numbered in the order in which the structure lists them.", "The heat capacity and the diffusivity too are the vibrations' alone.", "Pa is taken as one isotope, and the defects that radioactive decay leaves in a real crystal, which lower its conductivity, are left out.", "Wavevectors q are in the reciprocal axes of the conventional cell.", "The vibrations are calculated without spin–orbit coupling, which can shift them with such heavy atoms.", "The remaining notes are on the crystal's structure and ground state.", "Few compounds of Pa have been made, so a missing competing phase is likelier than usual.", "A partly filled 5f shell has several states in r²SCAN, and a calculation can end in one that is up to 0.1 eV per atom above the lowest, with another gap and another ranking of the magnetic orders.", "r²SCAN puts the filled 5f levels of protactinium too high and the empty ones too low, so the real gap may be much wider than r²SCAN's.", "With spin–orbit coupling a gap in r²SCAN+rVV10 is usually too narrow, so it needn't be nearer the real one than the gap without.", "r²SCAN+rVV10 can choose the wrong magnetic order, or give one to a crystal that really has none."], "caution": "The crystal's structure or ground state is in some doubt; see the notes after the results.", "values": {"conductivity_W_per_m_K": 1.5, "conductivity_by_axis_W_per_m_K": {"a": 1.8, "b": 1.7, "c": 1.0}, "principal_conductivities_W_per_m_K": [0.93, 1.7, 1.8], "isotopically_pure_conductivity_W_per_m_K": 1.5, "conductivity_in_100_nm_grains_W_per_m_K": 1.1, "conductivity_by_axis_within_one_100_nm_grain_W_per_m_K": {"a": 1.3, "b": 1.3, "c": 0.75}, "frequency_below_which_heat_is_carried_in_100_nm_grains_cm-1": {"50%": 44, "90%": 164}, "percent_of_heat_by_the_lowest_three_branches_in_100_nm_grains": 53, "lattice_thermal_diffusivity_mm2_per_s": 1.3, "isochoric_heat_capacity_MJ_per_m3_K": 1.15, "heat_carriers": {"median_free_path_nm": 15, "median_speed_km_per_s": 1.6, "median_lifetime_ps": 10, "percent_of_heat_capacity_that_carries_half_the_heat": 1.8}, "frequency_below_which_heat_is_carried_cm-1": {"50%": 33, "90%": 116}, "percent_of_heat_by_frequency_cm-1": {"0 to 20": 26, "20 to 40": 31, "40 to 60": 15, "60 to 80": 6, "80 to 100": 8, "100 to 120": 3, "120 to 140": 1, "140 to 160": 1, "160 to 180": 4, "over 180": 4}, "percent_of_heat_by_branch": {"1": 20, "2": 20, "3": 22, "4": 4, "5": 3, "6": 2, "7 to 33": 28}, "modes_that_carry_the_most_heat": [{"branch": 3, "at": "q = (1/9, 0, 0)", "equivalent_wavevectors": 2, "frequency_cm-1": 18, "speed_km_per_s": 3.4, "lifetime_ps": 73, "percent_of_heat": 3.1}, {"branch": 3, "at": "q = (0, 1/5, 0)", "equivalent_wavevectors": 2, "frequency_cm-1": 19, "speed_km_per_s": 3.5, "lifetime_ps": 56, "percent_of_heat": 2.7}, {"branch": 1, "at": "q = (1/9, 0, −1/9)", "equivalent_wavevectors": 2, "frequency_cm-1": 10, "speed_km_per_s": 1.9, "lifetime_ps": 160, "percent_of_heat": 2.0}, {"branch": 1, "at": "q = (0, 1/5, 1/9)", "equivalent_wavevectors": 4, "frequency_cm-1": 13, "speed_km_per_s": 2.2, "lifetime_ps": 51, "percent_of_heat": 1.6}, {"branch": 3, "at": "q = (0, 0, 1/9)", "equivalent_wavevectors": 2, "frequency_cm-1": 14, "speed_km_per_s": 3.1, "lifetime_ps": 53, "percent_of_heat": 1.5}, {"branch": 3, "at": "q = (1/9, 1/5, −1/9)", "equivalent_wavevectors": 4, "frequency_cm-1": 26, "speed_km_per_s": 3.1, "lifetime_ps": 24, "percent_of_heat": 1.4}, {"branch": 3, "at": "q = (1/9, 1/5, 0)", "equivalent_wavevectors": 4, "frequency_cm-1": 27, "speed_km_per_s": 3.4, "lifetime_ps": 19, "percent_of_heat": 1.4}, {"branch": 3, "at": "q = (0, 1/5, 1/9)", "equivalent_wavevectors": 4, "frequency_cm-1": 23, "speed_km_per_s": 3.4, "lifetime_ps": 19, "percent_of_heat": 1.3}], "heat_capacity_weighted_anharmonic_linewidth_percent_of_frequency": 1.7, "cubic_forces_at_classical_thermal_displacements_percent_of_harmonic": 20, "four_phonon_percent_of_heat_carrying_phonons_scattering": 8, "tunnelling_percent_of_conductivity": 7}, "structure": {"cell": {"a": 7.223, "b": 12.523, "c": 8.823, "beta": 106}, "sites": [["Cs", "4g", 0, 0.1676, 0], ["Y", "4h", 0, 0.3334, 0.5], ["Pa", "2c", 0, 0, 0.5], ["Se", "4i", 0.2709, 0, 0.3152], ["Se", "8j", 0.2285, 0.166, 0.6848]], "relaxed_in": "r²SCAN+rVV10", "starting_structure": "a calculated one from the Alexandria database"}, "ground_state": {"method": "r²SCAN+rVV10", "program": "dft", "energy_above_hull_meV_per_atom": 0, "magnetic_order": "ferromagnetic", "kind_of_order_is_decided_in_this_method": false}, "notes_on_the_results": {"notes": ["The direction of the lowest principal value lies 1° from the normal to a and b.", "The conductivity would be 9% higher without four-phonon scattering, and unchanged in the relaxation-time approximation.", "Our own correction for the longest sound waves, which phono3py's mesh samples poorly, gives 10% of the conductivity.", "The grains' walls are taken to scatter every phonon. The conductivity in grains includes 0.10 W/(m K) of tunnelling, which was calculated again with the walls' scattering added to the modes' widths. The values by axis within one grain include tunnelling.", "Tunnelling isn't calculated again for the mean values without four-phonon scattering and with one isotope of each element, but is held at 0.10 W/(m K).", "By the fitted force constants, the lowest optical mode at Γ is 48 cm⁻¹, moving the atoms mostly along a, with 74% of its kinetic energy on Cs, 11% on Pa and 11% on Se; and the lowest mode of the waves that double the cell, at q = (0, 0, 1/2), is 24 cm⁻¹, moving the atoms mostly along a, with 50% of its kinetic energy on Se (31% on Se2 and 19% on Se1), 31% on Pa and 19% on Y. Under 40 cm⁻¹ the fit can be off by tens of cm⁻¹, and can hide a weak instability. A mode can be low because its atoms are heavy, so these shares needn't show which atom is held most loosely.", "A separate calculation of its harmonic spectrum, by frozen waves, found no imaginary mode at its own wavevectors.", "The remaining notes are on the crystal's structure and ground state.", "The ground state's moments on protactinium are the spins alone, without the orbital moments that spin–orbit coupling brings. The real moments on protactinium, and their order, may be quite different, or they may vanish.", "The magnetic order is undecided, since the lowest states are too close to rank with confidence. The spins lie 7.2 Å or more apart and hardly couple, so they would be paramagnetic at all but the lowest temperatures."]}, "run_times": {"this_property": ["Drawing of randomly displaced supercells: 1 s on 4 vCPUs (AMD EPYC).", "r²SCAN+rVV10 single point, 132 runs (spin-polarised): from 13 s (33 atoms, 6 k-points) to 4.1 min (55 atoms, 6 k-points) on 16 vCPUs, summing to 1.8 h.", "PBEsol+U single point, 5 runs (11 atoms, spin-polarised): from 14 s (18 k-points, light settings) to 10 min (30 k-points) on 4 vCPUs (Intel Xeon), summing to 12 min.", "PBEsol+U search for the lowest filling of the orbitals, 2 runs (11 atoms, 8 k-points, spin-polarised, light settings): 13 to 31 s each on 4 vCPUs (Intel Xeon).", "PBEsol+U relaxation (11 atoms, 30 k-points, spin-polarised, 5 steps): 58 s on 16 vCPUs (Intel Xeon).", "PBEsol+U single point with band energies, 3 runs (11 atoms, 96 k-points, spin-polarised): from 25 s (bands at 17 k-points) to 45 s (bands at 76 k-points) on 16 vCPUs (Intel Xeon), summing to 1.7 min.", "PBEsol+U DFPT permittivity and Born charges with their ground state (11 atoms, 45 k-points, 96-point k-mesh for the field's response in a reduced basis, spin-polarised): 4.8 min on 16 vCPUs (Intel Xeon).", "phono3py and FourPhonon, phonon Boltzmann transport with three-phonon scattering and randomly sampled four-phonon processes, after a fit of force constants to given forces (11 atoms, 810 three-phonon q-points): 6.6 min on 16 vCPUs (AMD EPYC).", "Together these used 33 vCPU-hours."]}}